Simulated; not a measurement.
{"formula": "C2H6AuO2PS2", "space_group": "P-1", "property": "orbital make-up of the electronic states", "method": {"name": "r²SCAN+rVV10, with Löwdin's projections of the states", "program": "our DFT code", "known_error": "In our tests on 61 crystals, our DFT code and VASP agreed within 0.05 eV on a centre and 1 point on a share nine times in ten, but another choice of orbitals often changes a share by 10 to 60% of itself, and typically moves a centre by 0.1 eV, or by 0.3 for an early metal's d and 0.7 for a metal's p."}, "notes": ["Our DFT code projects the states on free atoms' orbitals, made orthogonal by Löwdin's method, and our own script averages over energy, so counts and shares are approximate.", "A shell's centre is the mean energy of the middle 80% of its filled states, over all its element's atoms, and its marks are the means around their 10% and 90% points. Its count includes its share of the bonds, so a formally empty shell has one too.", "What a shell has below the lowest energy that is counted, as in the 2s bands of N, O and F, is left out, so its count can be short.", "Energies are from the valence-band top, and states are counted down to −12 eV. A shell may have gaps between its marks, so its centre is a mean and needn't be a level. Weight in a distant band can pull a mark far out, and the centre too.", "The shares of the highest filled and the lowest empty state are means over any states that are degenerate with them. Those within 0.3 eV can differ, since a flatter band nearby can outweigh that state.", "These states are calculated without spin–orbit coupling, which would split Au 5d.", "The remaining notes are on the crystal's structure and ground state.", "In a crystal of molecules, the gap in r²SCAN+rVV10 was typically 35 to 45% narrower than by G₀W₀ in our tests.", "With spin–orbit coupling a gap in r²SCAN+rVV10 is usually too narrow, so it needn't be nearer the real one than the gap without."], "caution": "Some of these results are doubtful; see the notes after them.", "structure": {"cell": {"a": 6.832, "b": 9.405, "c": 12.305, "alpha": 106.75, "beta": 98.41, "gamma": 104.28}, "sites": [["Au", "2i", 0.0096, 0.0202, 0.1345], ["Au", "2i", 0.0623, 0.9881, 0.6287], ["H", "2i", 0.0309, 0.5588, 0.1846], ["H", "2i", 0.1293, 0.4181, 0.2284], ["H", "2i", 0.2786, 0.5424, 0.1643], ["H", "2i", 0.227, 0.6882, 0.4061], ["H", "2i", 0.2878, 0.6142, 0.6137], ["H", "2i", 0.3027, 0.8949, 0.4703], ["H", "2i", 0.3532, 0.5768, 0.7466], ["H", "2i", 0.3744, 0.8096, 0.3384], ["H", "2i", 0.3796, 0.3904, 0.0004], ["H", "2i", 0.3854, 0.2029, 0.917], ["H", "2i", 0.4013, 0.2499, 0.0698], ["H", "2i", 0.5462, 0.7009, 0.7023], ["C", "2i", 0.1228, 0.4788, 0.1652], ["C", "2i", 0.3472, 0.7969, 0.4207], ["C", "2i", 0.4098, 0.5985, 0.6728], ["C", "2i", 0.4433, 0.2958, 0.0015], ["P", "2i", 0.1911, 0.7512, 0.9832], ["P", "2i", 0.3221, 0.2974, 0.5618], ["O", "2i", 0.0342, 0.3665, 0.0483], ["O", "2i", 0.3334, 0.6398, 0.9759], ["O", "2i", 0.4759, 0.4694, 0.6115], ["O", "2i", 0.4622, 0.1996, 0.5071], ["S", "2i", 0.0963, 0.2788, 0.4293], ["S", "2i", 0.2371, 0.251, 0.7022], ["S", "2i", 0.2409, 0.8539, 0.8627], ["S", "2i", 0.2497, 0.8888, 0.1505]], "relaxed_in": "r²SCAN+rVV10", "starting_structure": "a measured one from the Crystallography Open Database"}, "values": {"filled_shells": {"Au 5d": {"electrons_per_atom": 9.6, "centre_eV": -2.93, "lower_mark_eV": -4.7, "upper_mark_eV": -1.4}, "H 1s": {"electrons_per_atom": 0.6, "centre_eV": -5.62, "lower_mark_eV": -8.6, "upper_mark_eV": -3.1}, "C 2p": {"electrons_per_atom": 3.0, "centre_eV": -6.19, "lower_mark_eV": -8.5, "upper_mark_eV": -3.5}, "P 3p": {"electrons_per_atom": 1.4, "centre_eV": -6.15, "lower_mark_eV": -8.4, "upper_mark_eV": -2.5}, "O 2p": {"electrons_per_atom": 4.3, "centre_eV": -5.28, "lower_mark_eV": -8.6, "upper_mark_eV": -2.6}, "S 3p": {"electrons_per_atom": 4.5, "centre_eV": -2.87, "lower_mark_eV": -6.4, "upper_mark_eV": -0.7}}, "shares_within_0.3_eV_of_the_valence_band_top_percent": {"Au 5d": 48, "S 3p": 28, "O 2p": 1, "P 3p": 1, "the rest": 21}, "shares_within_0.3_eV_of_the_conduction_band_bottom_percent": {"P 3p": 14, "S 3p": 13, "O 2p": 5, "Au 5d": 2, "H 1s": 2, "C 2p": 1, "the rest": 63}, "shares_of_the_highest_filled_state_percent": {"Au 5d": 51, "S 3p": 26, "O 2p": 1, "the rest": 21}, "shares_of_the_lowest_empty_state_percent": {"P 3p": 17, "S 3p": 9, "O 2p": 6, "H 1s": 2, "C 2p": 1, "the rest": 65}}, "ground_state": {"method": "r²SCAN+rVV10", "program": "our DFT code", "energy_above_hull_meV_per_atom": 133, "magnetic_order": "none"}, "notes_on_the_results": {"notes": ["The rest of the states lies in shells that aren't named, such as most elements' outer s, or in no orbital, as between the atoms. At the conduction-band bottom it is so large that the named shells are a poor description. Most metals' empty p shells aren't projected on, so their neighbours' counts and shares take in part of that weight.", "The remaining notes are on the crystal's structure and ground state.", "Its volume ends 5% smaller than in the measured structure from which it began. The calculation leaves out thermal and zero-point expansion."]}, "run_times": {"this_property": ["Our DFT code, r²SCAN+rVV10 single point with density of states (56 atoms, 36 k-points, 315-point k-mesh for the density of states): 4.8 min on 16 vCPUs (Intel Xeon)."]}}